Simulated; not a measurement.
{"formula": "Ba2NiIr", "space_group": "R3m", "property": "one free layer's structure and bands, and the energy to peel it off the crystal", "method": {"name": "r²SCAN+rVV10", "program": "dft", "known_error": "Layers with moments or a Hubbard U are all but untested against measurement, and in our tests of r²SCAN+rVV10 on others its exfoliation energies lay within the wide scatter of measurements for three crystals and 35% under the one measurement for a fourth, and of gapless layers only graphene has been compared, whose work function it put 0.3 eV too low."}, "notes": ["Those differ slightly, which adds to the error of any difference between the runs, and can by itself fail a check.", "The layer's values leave out spin–orbit coupling.", "The free layer keeps the order of spins that it has within the crystal, and no other was tried.", "r²SCAN can give a metal moments that the real one lacks, so the layer's may be false, and so may the bands that it has with them.", "The layer was relaxed with about 14 Å of vacuum between its images, keeping its symmetry, and wasn't tested for distortions or unstable vibrations. Its cell is converged to about 0.3% by its stress, with any steps made between relaxations in fixed cells.", "The space group and the ground state are the bulk crystal's, as are the sizes of the errors in the later notes, though their warnings about the method hold for the layer too.", "The remaining notes are on the crystal's structure and ground state.", "r²SCAN+rVV10 can give a metal moments that are too large, or that the real one lacks, and can choose the wrong order."], "caution": "Some of these results are doubtful; see the notes after them.", "values": {"exfoliation_energy_meV_per_Å2": 36.5, "exfoliation_energy_meV_per_atom": 143, "layer_band_gap_eV": 0.0, "layer_states_at_fermi_level_per_eV_per_atom": 0.53, "layer_work_function_eV": 2.79, "layer_magnetic_order": "ferromagnetic", "layer_net_moment_μB_per_formula_unit": 0.56, "layer_thickness_between_outermost_nuclei_Å": 4.07, "layer_strain_when_freed_percent": 0.3, "layer_spacing_in_the_crystal_Å": 8.45, "shortest_contact_between_layers_Å": 4.99}, "structure": {"free_layer": {"layer_group_in_its_standard_setting": "p-6m2", "cell": {"a": 4.263, "b": 4.263, "gamma": 120.0}, "columns": ["element", "x", "y", "height_Å"], "atoms": [["Ba", 0.0, 0.0, -2.033], ["Ba", 0.0, 0.0, 2.033], ["Ni", 0.3333, 0.6667, 0.0], ["Ir", 0.6667, 0.3333, 0.0]], "relaxed_in": "r²SCAN+rVV10"}, "bulk_crystal": {"cell": {"a": 4.25, "c": 25.338}, "sites": [["Ba", "3a", 0, 0, 0], ["Ba", "3a", 0, 0, 0.1617], ["Ni", "3a", 0, 0, 0.4141], ["Ir", "3a", 0, 0, 0.7476]], "relaxed_in": "r²SCAN+rVV10", "starting_structure": "a calculated one from the Open Quantum Materials Database"}}, "ground_state": {"method": "r²SCAN+rVV10", "program": "dft", "energy_above_hull_meV_per_atom": 16, "magnetic_order": "ferromagnetic", "kind_of_order_is_decided_in_this_method": false}, "notes_on_the_results": {"notes": ["The shortest contact between the crystal's layers is Ba–Ba, which may be partly a chemical bond, unlike those in the van der Waals crystals of our tests.", "The remaining notes are on the crystal's structure and ground state.", "The magnetic order is undecided, since a rougher run with opposed spins, which are slight within the atomic spheres, ended near or below parallel spins and wasn't followed up.", "Spin–orbit coupling takes the ground state's density of states at the Fermi level from 0.36 to 0.45 per eV per atom."]}, "run_times": {"this_property": ["r²SCAN+rVV10 single point, 12 runs (4 atoms, 1,352 k-points, spin-polarised): 23 s to 1.9 min each on 16 vCPUs (AMD EPYC), summing to 16 min.", "r²SCAN+rVV10 single point, 2 runs (4 atoms, 169 k-points, spin-polarised, cell with vacuum): 93 to 98 s each on 4 vCPUs (AMD EPYC).", "r²SCAN+rVV10 relaxation in a fixed cell, 3 runs (4 atoms, 169 k-points, spin-polarised, cell with vacuum, 4 steps): 67 to 90 s each on 16 vCPUs (AMD EPYC), summing to 3.8 min.", "r²SCAN+rVV10 single point with band energies (4 atoms, 169 k-points, bands at 96 k-points, spin-polarised, cell with vacuum): 45 s on 16 vCPUs (AMD EPYC).", "Together these used 5.6 vCPU-hours."]}}